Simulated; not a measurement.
{"formula": "Cs2Se2S", "space_group": "Cmc2_1", "property": "effective masses", "method": {"name": "r²SCAN+rVV10 without spin–orbit coupling or phonons, as the bare bands' conductivity masses, averaged over each edge's carriers at 300 K", "program": "The DFT code and BoltzTraP2 26.3.1", "known_error": "We have no test on bands as narrow as its holes', whose masses depend strongly on the functional, and whose real carriers often hop as small polarons, while in our tests the electrons' masses of 12 semiconductors were 8% off HSE06's."}, "notes": ["A carrier's mass is the harmonic mean over directions.", "The distance to the next band is the least at one k-point, among the states within 0.1 eV of the edge.", "Coordinates of k are in the reciprocal axes of the conventional cell.", "The remaining notes are on the crystal's structure and ground state.", "The gap in r²SCAN+rVV10 is typically 20 to 30% too narrow, by our tests."], "structure": {"cell": {"a": 7.807, "b": 11.715, "c": 8.003}, "sites": [["Cs", "4a", 0, 0.0878, 0], ["Cs", "4a", 0, 0.3993, 0.2548], ["Se", "8b", 0.233, 0.3419, 0.8638], ["S", "4a", 0, 0.3055, 0.7079]], "relaxed_in": "r²SCAN+rVV10", "starting_structure": "a calculated one, made by putting other elements into a structure from the Materials Project or the Crystallography Open Database and relaxing it with the learned potential PET-OMat"}, "values": {"electron_mass_mₑ": 0.6, "electron_masses_by_direction_mₑ": {"along a": 0.3, "along c": 0.74, "along b": 3.2}, "electron_density_of_states_mass_mₑ": 0.87, "effective_density_of_conduction_states_at_300_K_per_cm3": 2e+19, "conduction_bottom_at": "zone-boundary point k = (0, 1, 0)", "distance_to_the_next_conduction_band_eV": 0.98, "hole_mass_mₑ": 5.5, "hole_masses_by_direction_mₑ": {"along a": 3.6, "along c": 4.4, "along b": 21}, "hole_density_of_states_mass_mₑ": 7.9, "effective_density_of_valence_states_at_300_K_per_cm3": 5.6e+20, "valence_top_at": "near k = (0.47, 0.01, 0)", "distance_to_the_next_valence_band_eV": 0.0}, "ground_state": {"method": "r²SCAN+rVV10", "program": "dft", "energy_above_hull_meV_per_atom": 32, "magnetic_order": "none"}, "run_times": {"this_property": ["r²SCAN+rVV10 single point with band energies, 6 runs (10 atoms, 36 k-points): from 9 s (bands at 36 k-points) to 34 s (bands at 320 k-points) on 16 vCPUs (Intel Xeon), summing to 2.7 min.", "r²SCAN+rVV10 single point with band energies (10 atoms, 36 k-points, bands at 1 k-point): 19 s on 4 vCPUs (Intel Xeon).", "BoltzTraP2, band interpolation and Boltzmann transport (10 atoms, 3 bands, 513 irreducible k-points): 6 s on 4 vCPUs (AMD EPYC).", "Together these used 45 vCPU-minutes."]}}